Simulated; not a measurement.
{"formula": "CaSF", "space_group": "Cmce", "property": "refractive index and optical absorption", "method": {"name": "r²SCAN by independent particles, moved to HSE06's gap, without excitons, local fields, phonons or spin–orbit coupling", "program": "dft", "known_error": "In our tests on 54 crystals with direct gaps over 1.2 eV, it missed the refractive index measured below the gap by 3% on average, while Abbe numbers were about a quarter too high, and absorption near the edge was often only half the measured."}, "notes": ["Local fields, which are strong in a molecule or a molecular ion, would lower the index most along its bonds, and can halve the birefringence.", "The onsets share the error of HSE06's gap. In our tests on 150 semiconductors to which it gave 1 to 4 eV, HSE06 missed the measured gap by 0.3 eV on average, and was up to about 1 eV too narrow in ionic ones.", "Coordinates of k are in the reciprocal axes of the conventional cell.", "The remaining notes are on the crystal's structure and ground state.", "The gap in r²SCAN is typically 20 to 30% too narrow, by our tests."], "caution": "Some of these results are doubtful; see the notes after them.", "values": {"refractive_index_at_long_wavelengths": 2.03, "electronic_permittivity": 4.11, "refractive_index_at_589_nm": 2.1, "refractive_index_at_589_nm_by_polarisation": {"along a": 1.86, "along b": 2.2, "along c": 2.21}, "birefringence_at_long_wavelengths": 0.289, "birefringence_at_589_nm": 0.34, "abbe_number": null, "onset_of_direct_absorption_at_1_per_μm_eV": 3.32, "onset_above_band_gap_eV": 0.89, "onset_of_direct_absorption_at_10_per_μm_eV": 4.77, "direct_absorption_at_589_nm_per_μm": 0, "efficiency_of_an_ideal_solar_cell_0.5_μm_thick_by_direct_absorption_percent": 1.4}, "structure": {"cell": {"a": 12.384, "b": 5.78, "c": 5.768}, "sites": [["Ca", "8d", 0.1505, 0, 0], ["S", "8f", 0, 0.1282, 0.3715], ["F", "8e", 0.25, 0.2635, 0.25]], "relaxed_in": "r²SCAN", "starting_structure": "a calculated one from the Alexandria database"}, "ground_state": {"method": "r²SCAN", "program": "dft", "energy_above_hull_meV_per_atom": 52, "magnetic_order": "none"}, "notes_on_the_results": {"notes": ["Every transition is moved up by 0.70 eV, which makes the least direct gap 3.26 eV, as in HSE06. The band gap in HSE06 is 2.42 eV, and without phonons nothing is absorbed between the two.", "The transition across r²SCAN's least direct gap, at a point near k = (1, 0.19, 0.19), is weak: its Kane energy 2|p|²/m is 0.06 eV, as a mean over polarisations (0.00 along a, 0.08 along b and 0.09 along c). The first transition at that point whose mean Kane energy is 1 eV or more lies 2.66 eV higher.", "Some polarisation reaches 1 per μm at 3.30 eV, and at 4.99 eV all of them do, a spread of 1.69 eV. By axis, it is first reached at 4.99 eV along a, 3.30 eV along b and 3.30 eV along c.", "Up to 10 eV, the mean ε₂, smoothed, has peaks of 9.3 at 5.8 eV and 4.9 at 8.4 eV.", "The mean index rises by 0.0552 from 656 to 486 nm, for an Abbe number of 19.9, which doesn't count, since with phonons the crystal would absorb some of that light across its indirect gap.", "Sunlight (AM1.5G) offers 7.2 mA/cm² above the band gap of 2.42 eV, of which a film 500 nm thick on a mirror, with no reflection at its front, absorbs 0.7 by direct transitions. With only the radiative loss of a perfect absorber with that gap, a film's efficiency would be 1.4%. With so indirect a gap a real film also absorbs with a phonon's help, as silicon does, and could be far more efficient."]}, "run_times": {"this_property": ["HSE06 single point with band energies (12 atoms, 48 k-points, bands at 6 k-points): 24 s on 16 vCPUs (AMD EPYC).", "r²SCAN single point with independent-particle optics, 2 runs (12 atoms, 96 k-points): 13 s (1 k-point for the optics, 41 empty bands) and 3.1 min (62 empty bands) on 4 vCPUs (AMD EPYC).", "Together these used 20 vCPU-minutes."]}}